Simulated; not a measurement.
{"formula": "RbLiSnTe2", "space_group": "C2/m", "property": "Mössbauer parameters", "of": {"nucleus": "119Sn"}, "method": {"name": "r²SCAN+rVV10", "program": "dft", "known_error": "In our tests its isomer shifts missed 27 measured ones by 0.12 mm/s on average, and its splittings were typically a quarter off, and too large for tin(II)."}, "notes": ["The parameters are for atoms at rest. Velocities are for the γ ray of 23.87 keV. The splitting has the sign of eQVzz, for the excited level's tabulated quadrupole moment Q of −132 mb (Stone, IAEA, INDC(NDS)-0833, 2021).", "The isomer shift is against CaSnO₃ or SnO₂, from the density at the nucleus by a straight line that is fitted to the measured shifts of 27 sites. How well it ranks similar crystals hasn't been tested.", "Spin–orbit coupling is left out, which can move the gradients at and beside Sn and Te. In our tests it moved some heavy elements' by next to nothing, and Bi's in Bi₂Se₃ by over half.", "The remaining notes are on the crystal's structure and ground state.", "Without spin–orbit coupling, a narrow gap in r²SCAN+rVV10 of a compound of Sb, Te, Hg or Tl can be too wide as well as too narrow.", "With spin–orbit coupling a gap in r²SCAN+rVV10 is usually too narrow, so it needn't be nearer the real one than the gap without."], "caution": "The crystal's structure or ground state is in some doubt; see the notes after the results.", "structure": {"cell": {"a": 15.487, "b": 4.401, "c": 10.81, "beta": 112.07}, "sites": [["Rb", "4i", 0.1046, 0, 0.2173], ["Li", "4i", 0.2019, 0, 0.8939], ["Sn", "4i", 0.4347, 0, 0.349], ["Te", "4i", 0.1797, 0, 0.6162], ["Te", "4i", 0.3878, 0, 1.0605]], "relaxed_in": "r²SCAN+rVV10", "starting_structure": "a calculated one from the Alexandria database"}, "values": {"sites": {"Sn": {"isomer_shift_mm_per_s": 2.97, "quadrupole_splitting_mm_per_s": 0.71, "Vzz_1e21_V_per_m2": -8.22, "asymmetry": 0.54, "Vzz_axis": "at 60° to its shortest bond (to Te)"}}}, "ground_state": {"method": "r²SCAN+rVV10", "program": "dft", "energy_above_hull_meV_per_atom": 27, "magnetic_order": "none"}, "notes_on_the_results": {"notes": ["By Löwdin's projections, Sn's valence shell holds 1.73 s and 2.19 p electrons, of which the p orbital along the axis of Vzz holds 0.82 electrons, and the two across it 0.69 each on average. These counts move charge from anions to cations, so they compare only between sites with like neighbours, and to about 0.03 electron. In our tests an imbalance of under 0.2 electron followed the gradient poorly. In a few test crystals an s electron was worth about +3.6 mm/s of shift, and a p electron −0.4.", "The remaining notes are on the crystal's structure and ground state.", "The crystal's relaxation moved far from the starting structure.", "The crystal's strongest bonds, judged by their lengths, formed layers before its relaxation, and now form a three-dimensional network."]}, "run_times": {"this_property": ["r²SCAN+rVV10 single point with electric field gradients (10 atoms, 120 k-points): 8 s on 16 vCPUs (AMD EPYC).", "r²SCAN+rVV10 single point (10 atoms, 120 k-points): 18 s on 16 vCPUs (Intel Xeon).", "Together these used 6.9 vCPU-minutes."]}}